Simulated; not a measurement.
{"formula": "Hf2MnGa6", "space_group": "C2/m", "property": "magnetic ground state among collinear orders", "method": {"name": "r²SCAN", "program": "dft", "known_error": "On metals of V to Ni other than oxides and halides in our tests, it told rightly whether a magnet has a net moment or is an antiferromagnet in 82 of 96, made strong magnets' net moments 14% too large on average, and gave moments to 13 of 22 that have no magnetic order. Its competing phases and elements may have used any of our builds. Put on one zero, their energies agreed within 0.13 meV per atom in nine of ten, but about one magnetic run in fifty ended in another state."}, "notes": ["The moments are spins alone, and a site's is that within a sphere whose radius is about 0.4 of its atom's shortest bond.", "The values with spin–orbit coupling rest on a further run, with no atom moved and the spins started along c. All the others leave it out.", "Moments that are too large can reverse the polarisation's sign, as they do in iron.", "In our tests r²SCAN made most magnetic metals' net moments too large, a few by over half. A weak moment can be several times too large, and even a large one may not be real."], "caution": "Some of these results are doubtful; see the notes after them.", "structure": {"cell": {"a": 10.341, "b": 5.367, "c": 5.487, "beta": 99.78}, "sites": [["Hf", "4i", 0.363, 0, 0.1505], ["Mn", "2a", 0, 0, 0], ["Ga", "4i", 0.1632, 0, 0.7297], ["Ga", "8j", 0.1196, 0.2629, 0.3341]], "relaxed_in": "r²SCAN", "starting_structure": "a calculated one from the Alexandria database"}, "values": {"magnetic_order": "ferromagnetic", "kind_of_order_is_decided_in_this_method": true, "net_moment_μB_per_formula_unit": 2.98, "magnetisation_T": 0.23, "site_moments_μB": {"Mn": 3.0}, "spin_polarisation_at_fermi_level_percent": -15, "with_spin_orbit": {"sizes_of_spin_moments_μB": {"Mn": 3.0}, "net_spin_moment_μB_per_formula_unit": 3.0}, "without_it_on_the_same_k_points": {"sizes_of_spin_moments_μB": {"Mn": 3.0}, "net_spin_moment_μB_per_formula_unit": 3.01}, "list_of_orders": [{"order": "parallel spins", "energy_meV_per_magnetic_atom": 0}, {"order": "spins opposed in half of the Mn–Mn pairs at 5.37 Å, none at 5.49 Å and 1/4 at 5.83 Å", "energy_meV_per_magnetic_atom": 12.9}, {"order": "spins opposed in all of the Mn–Mn pairs at 5.37 Å, none at 5.49 Å and half at 5.83 Å", "energy_meV_per_magnetic_atom": 40}, {"order": "spins opposed in none of the Mn–Mn pairs at 5.37 Å, all at 5.49 Å and none at 5.83 Å", "energy_meV_per_magnetic_atom": 52}]}, "ground_state": {"method": "r²SCAN", "program": "dft", "energy_above_hull_meV_per_atom": 90}, "notes_on_the_results": {"notes": ["By their coarse meshes of k-points, the list's energies can be several meV off.", "The polarisation is averaged over about 0.1 eV, and is negative since it favours the minority spin.", "This is the lowest state found from seven collinear starts. The list's distances and energies, per Mn, are from rougher runs with fewer k-points, on the structure relaxed from parallel spins. With the two compared states relaxed and with the full k-points, the best other state lies 4.7 meV per Mn higher. The best other state turns over less often than the simplest orders do, as with two layers up and two down, or unevenly, as with one spin in four. Against parallel spins, the lowest of the simplest lies at +21 meV per Mn with the full k-points. The list leaves out further states, from +79 up."]}}